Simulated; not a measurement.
{"material": "amorphous Mg₀.₆Zr₀.₄O₁.₄ on Ge₇Sn", "family": "amorphous insulators on silicon, germanium and other cubic channels", "design": {"channel": "Ge7Sn", "host": "Mg", "guest": "Zr", "share": 0.4, "nitrogen": 0}, "what": "one cell of amorphous Mg₀.₆Zr₀.₄O₁.₄", "formula": "Mg28Zr19O66", "method": "Quenched from the melt with the learned potential PET-MAD, which also gave the vibrations, and relaxed with its cell in r²SCAN (our DFT code). The gap with vibrations is from one snapshot, so its difference from the gap at rest is noisy. A gap is at Γ. It passes over one filled level for every 20 anions, and up to as many empty ones that are spread over fewer than ten atoms. The optical permittivity is from r²SCAN in VASP.", "check_against_measurements": {"summary": "This method failed its check, against internal photoemission from one group on 12 channels and photoemission from seven groups on silicon. Between channels, a change in the insulator's conduction edge over the channel's valence edge was 0.68 eV off (root mean square), where 0.5 was allowed and predicting no change gives 0.70. A change of insulator was 0.69 eV off for electrons, against 0.64, and 0.87 for holes, against 0.92. Without silica, both were about twice as far off as predicting no change. Against internal photoemission, the conduction edges of insulators other than silica lay 0.5 eV too low on silicon, on average, and 0.5 eV too high on germanium. Barriers for holes were 0.7 eV too high on average, and Al₂O₃'s and HfO₂'s on silicon 0.9 to 2.3 eV too high. Nine of the alloy channels weren't compared, SiGe among them. The channel's gap, which the barrier for electrons subtracts, is unchecked, as are the density, the permittivity and the bonds.", "properties": {}}, "caveats": ["By our own rule, a cell is partly crystallised if its cations' strongest Bragg peak is over half a perfect crystal's. Glassy ones have 0.15 to 0.4 of it, and some lie between.", "The hybrid's gaps of these glasses can miss those of real films by about 2 eV either way. Silica's is 9.9 eV against a measured 8.9 (Afanas'ev and Stesmans, 2000)."], "quench_ps": 14.4, "partly_crystallised": false, "density_g_cm3": 3.899, "optical_permittivity_zz": 3.412, "gap_ev": {"r2scan": 4.108, "hse06": 5.12, "dielectric_dependent_pbe0": 6.25, "dielectric_dependent_pbe0_with_vibrations": 6.049}, "cations": {"Mg": {"anions_around": 4.821, "median_bond_angstrom": 2.034}, "Zr": {"anions_around": 5.737, "median_bond_angstrom": 2.086}}, "largest_force_left_ev_angstrom": 0.032, "structure_from_learned_potential": {"lattice_angstrom": [[11.398, 0.0, 0.0], [0.0, 11.398, 0.0], [0.0, 0.0, 11.398]], "sites_fractional": [["O", 0.9549, 0.7654, 0.5974], ["O", 0.6511, 0.4018, 0.0178], ["O", 0.5289, 0.2738, 0.7241], ["Mg", 0.2318, 0.2313, 0.206], ["O", 0.7846, 0.068, 0.5354], ["Zr", 0.5857, 0.1344, 0.8013], ["Mg", 0.8145, 0.6469, 0.1103], ["O", 0.2938, 0.3597, 0.3048], ["Zr", 0.4804, 0.0568, 0.2713], ["Zr", 0.0231, 0.1445, 0.0424], ["Zr", 0.1771, 0.6509, 0.0989], ["O", 0.4463, 0.2095, 0.187], ["O", 0.0428, 0.2253, 0.2149], ["O", 0.7427, 0.7161, 0.7067], ["O", 0.4591, 0.4958, 0.6214], ["Zr", 0.9185, 0.9527, 0.5205], ["Mg", 0.5456, 0.8866, 0.8241], ["Zr", 0.2279, 0.0889, 0.4771], ["O", 0.4426, 0.0403, 0.8437], ["Zr", 0.9789, 0.8659, 0.0603], ["O", 0.1641, 0.481, 0.5492], ["Mg", 0.9616, 0.5117, 0.9591], ["Mg", 0.9864, 0.5804, 0.268], ["Mg", 0.3965, 0.2833, 0.4233], ["O", 0.9245, 0.9351, 0.3422], ["O", 0.7976, 0.2921, 0.3415], ["O", 0.4781, 0.8116, 0.9807], ["O", 0.8526, 0.6653, 0.341], ["Mg", 0.6151, 0.3731, 0.6196], ["O", 0.6154, 0.0666, 0.3857], ["O", 0.6353, 0.6509, 0.0455], ["O", 0.8477, 0.4138, 0.8752], ["Mg", 0.2511, 0.39, 0.97], ["O", 0.2245, 0.9433, 0.5743], ["O", 0.3992, 0.1126, 0.4273], ["O", 0.6403, 0.6124, 0.5083], ["Zr", 0.3184, 0.8278, 0.6704], ["O", 0.1021, 0.0776, 0.9018], ["Mg", 0.4274, 0.4082, 0.7729], ["O", 0.4758, 0.7702, 0.7195], ["O", 0.6064, 0.9922, 0.6878], ["Mg", 0.1169, 0.0118, 0.7402], ["O", 0.2461, 0.9035, 0.8073], ["O", 0.509, 0.5397, 0.8667], ["O", 0.0228, 0.5954, 0.7775], ["Zr", 0.8021, 0.6665, 0.5134], ["Mg", 0.1914, 0.589, 0.8223], ["Mg", 0.306, 0.8572, 0.9622], ["Mg", 0.7946, 0.8277, 0.3019], ["O", 0.9903, 0.3054, 0.6631], ["O", 0.1635, 0.5669, 0.2547], ["O", 0.949, 0.0115, 0.6958], ["Zr", 0.4534, 0.7609, 0.3259], ["O", 0.3916, 0.2805, 0.9187], ["Mg", 0.5275, 0.5045, 0.4562], ["Mg", 0.7665, 0.2806, 0.9366], ["O", 0.3098, 0.0183, 0.0398], ["O", 0.6115, 0.0022, 0.1529], ["Zr", 0.1612, 0.3214, 0.6627], ["Zr", 0.6234, 0.9521, 0.5206], ["O", 0.6842, 0.9337, 0.926], ["O", 0.2909, 0.6718, 0.9407], ["Zr", 0.6961, 0.5267, 0.8998], ["O", 0.1308, 0.5154, 0.9884], ["Mg", 0.3342, 0.5152, 0.2492], ["Mg", 0.0283, 0.0681, 0.3048], ["O", 0.8078, 0.8211, 0.1257], ["O", 0.9566, 0.8502, 0.8838], ["O", 0.2175, 0.1623, 0.7228], ["O", 0.8912, 0.4915, 0.1329], ["O", 0.3657, 0.6729, 0.1717], ["Zr", 0.9008, 0.3358, 0.2161], ["O", 0.1919, 0.2411, 0.0334], ["Mg", 0.2293, 0.9572, 0.1762], ["O", 0.9921, 0.4248, 0.3503], ["Zr", 0.2865, 0.1198, 0.9046], ["O", 0.06, 0.0041, 0.145], ["O", 0.9992, 0.6923, 0.1224], ["Zr", 0.5024, 0.3084, 0.051], ["O", 0.8383, 0.6374, 0.9316], ["O", 0.4781, 0.8504, 0.4789], ["O", 0.6867, 0.4884, 0.7292], ["Zr", 0.9003, 0.7236, 0.7788], ["Mg", 0.3149, 0.5621, 0.5589], ["O", 0.2321, 0.2673, 0.5068], ["O", 0.3808, 0.9077, 0.2569], ["Mg", 0.8494, 0.9955, 0.8439], ["O", 0.8872, 0.022, 0.0113], ["Mg", 0.8538, 0.4204, 0.7027], ["O", 0.2095, 0.08, 0.2997], ["O", 0.7732, 0.1546, 0.8099], ["O", 0.3912, 0.4587, 0.0792], ["O", 0.0441, 0.0809, 0.4783], ["O", 0.2311, 0.6771, 0.6594], ["Mg", 0.8855, 0.378, 0.4755], ["Mg", 0.156, 0.4145, 0.3904], ["Mg", 0.7287, 0.0753, 0.05], ["Mg", 0.8643, 0.1715, 0.6592], ["O", 0.9, 0.528, 0.5686], ["Mg", 0.5776, 0.6293, 0.6772], ["O", 0.756, 0.8453, 0.4779], ["O", 0.2492, 0.4238, 0.7886], ["Zr", 0.4523, 0.6287, 0.0088], ["O", 0.3967, 0.5963, 0.397], ["O", 0.6087, 0.7828, 0.2588], ["O", 0.5556, 0.3374, 0.4551], ["Zr", 0.6309, 0.8436, 0.0743], ["Mg", 0.6931, 0.2142, 0.4478], ["O", 0.8607, 0.2331, 0.0689], ["O", 0.7711, 0.3062, 0.5857], ["Mg", 0.0592, 0.6092, 0.6044], ["O", 0.6169, 0.1853, 0.977], ["O", 0.1697, 0.8267, 0.0729]]}, "structure_after_r2scan": {"lattice_angstrom": [[11.144, 0.009, 0.054], [0.009, 11.648, 0.013], [0.054, 0.013, 11.384]], "sites_fractional": [["O", 0.9524, 0.7648, 0.6019], ["O", 0.6508, 0.4055, 0.0107], ["O", 0.5286, 0.2702, 0.7201], ["Mg", 0.2374, 0.2318, 0.2075], ["O", 0.7814, 0.0676, 0.5332], ["Zr", 0.5879, 0.1359, 0.7993], ["Mg", 0.8146, 0.6505, 0.1078], ["O", 0.2918, 0.3623, 0.3062], ["Zr", 0.4684, 0.0544, 0.2701], ["Zr", 0.0289, 0.1446, 0.0451], ["Zr", 0.1741, 0.655, 0.0982], ["O", 0.4415, 0.2093, 0.1907], ["O", 0.0454, 0.222, 0.22], ["O", 0.7414, 0.7005, 0.7183], ["O", 0.4572, 0.4896, 0.6196], ["Zr", 0.9163, 0.9515, 0.5232], ["Mg", 0.5437, 0.8884, 0.8229], ["Zr", 0.2276, 0.0894, 0.4808], ["O", 0.4464, 0.0436, 0.8506], ["Zr", 0.9767, 0.8708, 0.0641], ["O", 0.1629, 0.4743, 0.5553], ["Mg", 0.9617, 0.5082, 0.9612], ["Mg", 0.9847, 0.5825, 0.2703], ["Mg", 0.3984, 0.2815, 0.4195], ["O", 0.9268, 0.9312, 0.3463], ["O", 0.7886, 0.2965, 0.326], ["O", 0.4762, 0.8094, 0.9768], ["O", 0.8527, 0.6683, 0.3484], ["Mg", 0.6156, 0.3673, 0.6145], ["O", 0.6148, 0.0608, 0.3767], ["O", 0.6345, 0.6533, 0.0463], ["O", 0.8489, 0.4185, 0.87], ["Mg", 0.2523, 0.3919, 0.9733], ["O", 0.2192, 0.9476, 0.5769], ["O", 0.4048, 0.1134, 0.4355], ["O", 0.6376, 0.6132, 0.5093], ["Zr", 0.323, 0.824, 0.6577], ["O", 0.1059, 0.0736, 0.9034], ["Mg", 0.4332, 0.4077, 0.7751], ["O", 0.479, 0.77, 0.7187], ["O", 0.6005, 0.9954, 0.6851], ["Mg", 0.1256, 0.008, 0.7399], ["O", 0.2541, 0.8967, 0.7994], ["O", 0.5085, 0.5451, 0.861], ["O", 0.0264, 0.5994, 0.7774], ["Zr", 0.8011, 0.67, 0.5203], ["Mg", 0.1964, 0.5877, 0.8214], ["Mg", 0.3036, 0.8584, 0.9584], ["Mg", 0.7924, 0.8262, 0.306], ["O", 0.9949, 0.3006, 0.6817], ["O", 0.1623, 0.5765, 0.254], ["O", 0.9527, 0.0104, 0.6947], ["Zr", 0.4482, 0.7585, 0.3284], ["O", 0.3977, 0.2826, 0.9216], ["Mg", 0.5282, 0.5031, 0.4548], ["Mg", 0.7721, 0.2823, 0.9315], ["O", 0.3094, 0.0184, 0.0413], ["O", 0.5975, 0.9971, 0.1504], ["Zr", 0.1663, 0.3193, 0.6701], ["Zr", 0.6149, 0.9551, 0.5179], ["O", 0.6835, 0.9325, 0.9267], ["O", 0.2887, 0.6734, 0.9405], ["Zr", 0.6992, 0.5282, 0.8917], ["O", 0.1315, 0.516, 0.9928], ["Mg", 0.3296, 0.5162, 0.2502], ["Mg", 0.0271, 0.0683, 0.3067], ["O", 0.8047, 0.8237, 0.1281], ["O", 0.954, 0.8537, 0.8884], ["O", 0.2256, 0.1624, 0.727], ["O", 0.891, 0.4968, 0.1355], ["O", 0.3693, 0.6721, 0.172], ["Zr", 0.9069, 0.3403, 0.2098], ["O", 0.1954, 0.2421, 0.034], ["Mg", 0.2273, 0.9551, 0.1765], ["O", 0.9916, 0.4259, 0.3476], ["Zr", 0.2905, 0.1237, 0.9081], ["O", 0.0582, 0.0039, 0.15], ["O", 0.9954, 0.6982, 0.1244], ["Zr", 0.5054, 0.3102, 0.055], ["O", 0.8424, 0.6358, 0.9336], ["O", 0.4646, 0.8495, 0.4852], ["O", 0.6842, 0.4785, 0.7246], ["Zr", 0.9033, 0.7249, 0.7846], ["Mg", 0.3137, 0.5578, 0.5561], ["O", 0.2284, 0.2645, 0.5077], ["O", 0.3747, 0.9018, 0.2598], ["Mg", 0.8564, 0.0005, 0.8462], ["O", 0.8836, 0.0309, 0.0166], ["Mg", 0.8573, 0.4165, 0.6976], ["O", 0.2203, 0.0805, 0.2999], ["O", 0.7765, 0.155, 0.8057], ["O", 0.3932, 0.4595, 0.0792], ["O", 0.0406, 0.0842, 0.4779], ["O", 0.2331, 0.676, 0.6505], ["Mg", 0.8649, 0.393, 0.4595], ["Mg", 0.1521, 0.3981, 0.4027], ["Mg", 0.7149, 0.0647, 0.0434], ["Mg", 0.8706, 0.1714, 0.6532], ["O", 0.8987, 0.5276, 0.5648], ["Mg", 0.5718, 0.6228, 0.68], ["O", 0.7504, 0.846, 0.4858], ["O", 0.252, 0.4237, 0.7935], ["Zr", 0.4523, 0.6284, 0.0079], ["O", 0.3951, 0.5949, 0.3972], ["O", 0.607, 0.7841, 0.263], ["O", 0.5585, 0.3386, 0.4496], ["Zr", 0.6244, 0.8409, 0.0756], ["Mg", 0.6944, 0.2088, 0.439], ["O", 0.8878, 0.2555, 0.052], ["O", 0.7767, 0.3035, 0.5762], ["Mg", 0.06, 0.6066, 0.6047], ["O", 0.622, 0.1891, 0.9781], ["O", 0.1682, 0.8287, 0.0722]]}, "run_times": ["r²SCAN and HSE06 on the channel's crystal in our DFT code (8 atoms): 55 s on 16 vCPUs (Intel Xeon).", "melt, quench and vibrations of the glass with PET-MAD, 6 runs (113 atoms): 1,947 to 2,046 s each on 4 vCPUs (AMD EPYC).", "r²SCAN relaxation of the glass in our DFT code, 6 runs (113 atoms): 136 to 338 s each on 16 vCPUs (AMD EPYC, Intel Xeon).", "levels of the glass in our DFT code, once with HSE06 and twice with dielectric-dependent PBE0, 6 runs (113 atoms): 216 to 600 s each on 16 vCPUs (AMD EPYC, Intel Xeon).", "melt and quench of the insulator on the channel with PET-MAD, 10 runs (248 atoms): 419 to 1,731 s each on 16 vCPUs (AMD EPYC, Intel Xeon).", "r²SCAN relaxation of the stack in our DFT code, 10 runs (248 atoms): 406 to 639 s each on 16 vCPUs (Intel Xeon)."]}